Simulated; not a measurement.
{"formula": "Ba4La2Cu6O13", "space_group": "Fmmm", "property": "vacancy", "of": {"defect": "Ba vacancy", "charge": 0}, "method": {"name": "r²SCAN supercell, relaxed in a fixed cell", "program": "dft", "known_error": "In 25 pure metals the vacancy's energy was 0.3 eV from the measured one on average and up to 1.1 eV off, and five vacancies other than O's in compounds with a gap were 0.2 to 1.1 eV too low; no alloy or metallic compound was checked, and of magnetic compounds only two oxides, whose O vacancies were 0.3 and 0.9 eV too high."}, "notes": ["It is in an antiferromagnetic supercell of 100 atoms that repeats every 11.1 Å.", "In the compound the chemical potential of Ba is at most its element's, and wherever it is lower, the vacancy costs less by as much.", "Only the neutral defect was calculated, though in a crystal with a gap a charged one may cost less.", "The remaining notes are on the crystal's structure and ground state.", "r²SCAN binds monovalent Cu in oxides too weakly against divalent Cu and the metal, by about 0.1 eV for each Cu atom in our test against measurement. So it makes Cu₂O unstable against CuO and Cu, though the real one is stable.", "r²SCAN can choose the wrong magnetic order, or give one to a crystal that really has none."], "caution": "Some of these results are doubtful; see the notes after them.", "values": {"formation_energy_with_its_atom_put_in_its_element_eV": 7.63, "the_same_with_no_atom_moved_eV": 8.76, "element_as": "bcc Ba (space group Im-3m)", "change_of_net_moment_muB": null}, "structure": {"cell": {"a": 7.784, "b": 7.907, "c": 23.762}, "sites": [["Ba", "16n", 0.2431, 0, 0.0936], ["La", "8d", 0.25, 0, 0.25], ["Cu", "8h", 0, 0.2375, 0], ["Cu", "16m", 0, 0.2484, 0.3249], ["O", "4a", 0, 0, 0], ["O", "8i", 0, 0, 0.182], ["O", "8i", 0, 0, 0.3156], ["O", "16j", 0.25, 0.25, 0.1834], ["O", "16m", 0, 0.229, 0.4248]], "relaxed_in": "r²SCAN", "starting_structure": "a calculated one from the Materials Project"}, "ground_state": {"method": "r²SCAN", "program": "dft", "energy_above_hull_meV_per_atom": 2, "magnetic_order": "antiferromagnetic"}, "notes_on_the_results": {"notes": ["Relaxing moves the nearest atoms: 9 O by 0.05 to 0.26 Å outwards.", "It has a net moment of 1.17 μB. This cell's electrons don't divide between the spins in whole numbers, as a lone defect's would, so its moment is unsure. The crystal's gap in r²SCAN is 0.35 eV, and the vacancy leaves 2.0 holes in the valence band or near it. Electrons or holes crowd the band of so small a cell, and an estimate of that, 0.04 eV, has been taken off the energy.", "Many real oxides, nitrides and halides trap a hole on one or two anions beside a cation's vacancy, and a functional without exact exchange tends to spread it. So such a vacancy's empty levels may lie much deeper in the gap, and nothing here shows that it is a shallow acceptor.", "A learned potential (PET-OMat) gave DFT its first guess, and found no other low minimum by pushing the atoms around this vacancy. Four further starting structures for DFT had a new bond between two of the vacancy's anions. Those gave no clearly lower form. Also relaxed: the same site from a starting structure with bonded anions, 2.09 eV higher (its largest move is O's 2.09 Å and its shortest new contact is O–O at 1.46 Å).", "The remaining notes are on the crystal's structure and ground state.", "Without a U, the gap in r²SCAN of a compound with moments on an open d shell can be several times too narrow."]}, "run_times": {"this_property": ["The learned potential PET-OMat, relaxations of a supercell with a vacancy (99 atoms, 1 defect position): 63 s on 16 vCPUs (AMD EPYC).", "r²SCAN relaxation in a fixed cell, 6 runs (8 k-points, spin-polarised): from 2.8 min (100 atoms, 5 steps) to 8.2 min (99 atoms, 12 steps) on 16 vCPUs (AMD EPYC), summing to 33 min.", "r²SCAN single point, 11 runs (spin-polarised): from 1.8 min (25 atoms, 144 k-points) to 8.3 min (99 atoms, 36 k-points) on 16 vCPUs (AMD EPYC), summing to 37 min.", "r²SCAN single point (25 atoms, 32 k-points, spin-polarised): 87 s on 4 vCPUs (AMD EPYC).", "Together these used 19 vCPU-hours.", "Its runs, timed or not, include those on the perfect crystal, but not any shared ones behind its element's energy."]}}